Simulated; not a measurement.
{"formula": "Zn3BeS4", "space_group": "R3m", "property": "refractive index and optical absorption", "method": {"name": "r²SCAN by independent particles, moved to HSE06's gap, without excitons, local fields, phonons or spin–orbit coupling", "program": "our DFT code", "known_error": "In our tests on 54 crystals with direct gaps over 1.2 eV, it missed the refractive index measured below the gap by 3% on average, while Abbe numbers were about a quarter too high, and absorption near the edge was often only half the measured."}, "notes": ["The onsets share the error of HSE06's gap. In our tests on 150 semiconductors to which it gave 1 to 4 eV, HSE06 missed the measured gap by 0.3 eV on average, and was up to about 1 eV too narrow in ionic ones.", "The remaining notes are on the crystal's structure and ground state.", "The gap in r²SCAN is typically 20 to 30% too narrow, by our tests."], "values": {"refractive_index_at_long_wavelengths": 2.27, "electronic_permittivity": 5.14, "refractive_index_at_589_nm": 2.34, "refractive_index_at_589_nm_by_polarisation": {"across c": 2.34, "along c": 2.36}, "birefringence_at_long_wavelengths": 0.02, "birefringence_at_589_nm": 0.022, "abbe_number": 23, "onset_of_direct_absorption_at_1_per_μm_eV": 3.88, "onset_above_band_gap_eV": 0.05, "onset_of_direct_absorption_at_10_per_μm_eV": 4.99, "direct_absorption_at_589_nm_per_μm": 0, "efficiency_of_an_ideal_solar_cell_0.5_μm_thick_by_direct_absorption_percent": 0.1}, "structure": {"cell": {"a": 3.722, "c": 36.596}, "sites": [["Zn", "3a", 0, 0, 0], ["Zn", "3a", 0, 0, 0.247], ["Zn", "3a", 0, 0, 0.494], ["Be", "3a", 0, 0, 0.7466], ["S", "3a", 0, 0, 0.1837], ["S", "3a", 0, 0, 0.4303], ["S", "3a", 0, 0, 0.6895], ["S", "3a", 0, 0, 0.9367]], "relaxed_in": "r²SCAN", "starting_structure": "a calculated one from the Materials Project"}, "ground_state": {"method": "r²SCAN", "program": "our DFT code", "energy_above_hull_meV_per_atom": 37, "magnetic_order": "none"}, "repeats": [{"of": "an absorption spectrum", "report": ["Optical spectrum by independent particles, in VASP with r²SCAN, on the structure that r²SCAN relaxed in our DFT code, without excitons, local fields, phonons or spin–orbit coupling. It takes from our DFT code what the highest bands add to ε₁. VASP's own direct gap at our DFT code's k-point is 3.17 eV, against 3.17 in our DFT code. VASP's spectrum is moved to the first run's gaps in HSE06, which weren't repeated here.", "It gives: Kane energy of the transition across the least direct gap, 7.07 eV; absorption coefficient at 589 nm, 0.00 per μm; spread of the onset of absorption between polarisations, 0.18 eV; refractive index at 589 nm, 2.34; birefringence at 589 nm, 0.023; electronic permittivity by independent particles, 5.14; Abbe number, 23.8; long-wave birefringence by independent particles, 0.021; limiting solar efficiency of a film 500 nm thick, 0.1%.", "What follows moves so much on a coarser k-mesh that VASP's result doesn't count as converged, and so it is set aside: photon energy at which absorption reaches 1 per μm, 3.97 eV (4.03 eV on the coarser); height of the onset of absorption above the band gap, 0.13 eV (0.20 eV on the coarser).", "A run of VASP's spectrum on a denser k-mesh didn't finish."]}], "notes_on_the_results": {"notes": ["Every transition is moved up by 0.66 eV, which makes the least direct gap 3.83 eV, as in HSE06. That is also its band gap.", "The transition across r²SCAN's least direct gap, at Γ, is allowed: its Kane energy 2|p|²/m is 7.06 eV, as a mean over polarisations (11 across c and 0.00 along c). That is summed over the 2 transitions within about 0.03 eV of the lowest.", "Some polarisation reaches 1 per μm at 3.85 eV, and at 4.05 eV all of them do, a spread of 0.19 eV. By axis, it is first reached at 3.85 eV across c and 4.05 eV along c.", "Up to 11 eV, the mean ε₂, smoothed, has a peak of 17 at 7.2 eV."]}, "run_times": {"this_property": ["Our DFT code, HSE06 single point with band energies (8 atoms, 49 k-points, bands at 2 k-points): 12 s on 16 vCPUs (AMD EPYC).", "Our DFT code, r²SCAN single point with independent-particle optics, 2 runs (8 atoms, 128 k-points): 7 s (1 k-point for the optics, 15 empty bands) and 2.5 min (30 empty bands) on 4 vCPUs (AMD EPYC).", "Together these used 14 vCPU-minutes."]}}